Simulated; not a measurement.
{"formula": "Cu15Zn", "space_group": "P4/mmm", "property": "optical response and colour of a metal", "method": {"name": "r²SCAN", "program": "dft", "known_error": "In our tests on 21 metals, its reflectance near 633 nm missed the measured one by 4 percentage points in the median, but by 19 to 28 in copper, TiN and AuAl₂, and in an earlier test by 38 in VN."}, "notes": ["The spectrum is that of independent particles, without local fields or spin–orbit coupling. The free electrons' damping isn't calculated, but taken as 0.1 eV. The transitions between bands are smeared by 0.1 eV, and their lifetimes, which would smooth peaks and dips, are left out.", "A reflectance is a flat surface's at normal incidence, and the colour is that of its mirror reflection in daylight. They and ε are means over polarisations. The film is free-standing and has that mean ε, and the sunlight is AM1.5G. The sphere is far smaller than the wavelength, and a value for a range is a mean over photon energy.", "r²SCAN puts the filled d bands of Cu too high, so any transitions from them begin too low, in a true metal by some tenths of an eV.", "The lowest plasmon is taken as the first energy at which ε₁ rises through zero with an ε₂ under 2, or under 5 if that zero is sharp. The strongest peak of energy loss can lie far higher. Over 8 eV ε₁ often grazes zero, so the plasmon can be many eV wide, and another zero could have counted. Its energy hasn't been tested against measurement."], "structure": {"cell": {"a": 3.588, "c": 14.367}, "sites": [["Cu", "1a", 0, 0, 0], ["Cu", "1b", 0, 0, 0.5], ["Cu", "1c", 0.5, 0.5, 0], ["Cu", "2g", 0, 0, 0.2481], ["Cu", "2h", 0.5, 0.5, 0.2475], ["Cu", "4i", 0, 0.5, 0.1239], ["Cu", "4i", 0, 0.5, 0.3721], ["Zn", "1d", 0.5, 0.5, 0.5]], "relaxed_in": "r²SCAN", "starting_structure": "a guess, made by putting other elements into another crystal's structure, and relaxing or resizing it with learned potentials"}, "values": {"unscreened_plasma_energy_of_free_electrons_eV": 8.54, "least_unscreened_plasma_energy_over_polarisations_eV": 8.44, "polarisation_of_plasmon_and_onset": "none, as they are those of the mean ε", "lowest_plasmon_eV": 10.44, "interband_onset_eV": null, "reflectance_percent": {"450 nm": 58, "550 nm": 68, "633 nm": 75, "650 nm": 78}, "permittivity_at_633_nm": {"ε1": -11, "ε2": 7.2}, "interband_ε2": {"0.5 eV": 28, "0.75 eV": 7.7, "1 eV": 3.4, "1.25 eV": 1.8, "1.5 eV": 1.1, "2 eV": 6.6, "3 eV": 6.7, "5 eV": 7.2}, "plasmonic_quality_−ε1/ε2_at_633_nm": 1.6, "colour_CIELAB": {"L*": 86, "a*": 2, "b*": 9, "C*": 9}, "sunlight_absorbed_by_an_opaque_piece_percent": 18, "daylight_through_a_10_nm_film_percent": 41, "width_of_hyperbolic_range_eV": 0.0, "absorption_of_a_small_sphere_in_water_um2_per_um3": {"400 to 700 nm": 28, "700 to 1350 nm": 0.91}, "mean_interband_ε2_from_800_to_2500_nm": 5.9}, "ground_state": {"method": "r²SCAN", "program": "dft", "energy_above_hull_meV_per_atom": 1, "magnetic_order": "none"}, "notes_on_the_results": {"notes": ["The free electrons' plasma energy is 8.54 eV (8.6 across c and 8.4 along c). With the transitions between bands, the lowest plasmon lies at 10.44 eV, where the mean ε₁ rises through zero and ε₂, with the free electrons' part, is 1.7.", "Up to 8 eV, the mean ε₂ of the transitions between bands has local peaks of 7.3 at 2.3 eV and 7.2 at 5.0 eV. It is already over 1 at 0.3 eV, the lowest energy that is looked at, so no onset is given. A clear window, in which it stays under 1 just above the plasmon, is looked for only where the plasmon lies under 5 eV.", "The absorption of a small sphere of it in water has no strong, clear peak between 0.5 and 5 eV, but rises to 66 μm² per μm³ by 5 eV. The sphere's plasmon needs ε₁ near −3.5 and a small ε₂.", "The remaining notes are on the crystal's structure and ground state.", "An estimate puts this formula's other structure higher. It rests on a stored DFT result in the DFT code's r²SCAN+rVV10, shifted by a fit to the scale of the DFT code's r²SCAN. Only the shift depends on a structure that a learned potential relaxed."]}, "run_times": {"this_property": ["r²SCAN single point with independent-particle optics (16 atoms, 324 k-points, 162-point k-mesh for the optics, 217 bands, k·p interpolation between the k-points): 4.7 min on 4 vCPUs (Intel Xeon)."]}}